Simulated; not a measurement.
{"formula": "CaIrO3", "space_group": "Pnma", "property": "vacancy", "of": {"defect": "O vacancy", "site": ["O", "4c", 0.4593, 0.25, 0.6082], "charge": 0}, "method": {"name": "r²SCAN supercell, relaxed in a fixed cell", "program": "dft", "known_error": "In 25 pure metals the vacancy's energy was 0.3 eV from the measured one on average and up to 1.1 eV off, and O's in twelve oxides 0.8 eV and up to 1.9; no alloy or metallic compound was checked, and of magnetic compounds only two oxides, whose O vacancies were 0.3 and 0.9 eV too high."}, "notes": ["It is in a ferromagnetic supercell of 80 atoms that repeats every 10.6 Å.", "In the compound the chemical potential of O is at most its element's, and wherever it is lower, the vacancy costs less by as much.", "An element's sites are numbered in the order in which the structure lists them.", "The values leave out spin–orbit coupling.", "The remaining notes are on the crystal's structure and ground state.", "A real form can lie above another if it is made at high pressure or temperature. DFT can also misrank two forms, as r²SCAN puts rutile above anatase, and hcp Co above bcc.", "Without a U, r²SCAN can turn an insulating oxide or halide with moments into a metal.", "r²SCAN can give a metal moments that are too large, or that the real one lacks, and can choose the wrong order."], "caution": "The crystal's structure or ground state is in some doubt; see the notes after the results.", "structure": {"cell": {"a": 5.632, "b": 7.657, "c": 5.296}, "sites": [["Ca", "4c", 0.0653, 0.25, 0.4798], ["Ir", "4a", 0, 0, 0], ["O", "4c", 0.4593, 0.25, 0.6082], ["O", "8d", 0.1965, 0.5532, 0.69]], "relaxed_in": "r²SCAN", "starting_structure": "a calculated one from the Materials Project"}, "values": {"formation_energy_with_its_atom_put_in_its_element_eV": 3.67, "the_same_with_no_atom_moved_eV": 3.93, "element_as": "O₂ molecules", "change_of_net_moment_muB": 0.1}, "ground_state": {"method": "r²SCAN", "program": "dft", "energy_above_hull_meV_per_atom": 39, "magnetic_order": "ferromagnetic"}, "notes_on_the_results": {"notes": ["Of the sites that DFT relaxed, the cheapest is O1.", "Relaxing moves the nearest atoms: 2 Ir by 0.14 Å inwards on average; 2 Ca by 0.01 Å inwards on average.", "A learned potential (PET-OMat) gave DFT its first guesses, and found no other low minimum by pushing the atoms around this vacancy. Also relaxed: O2, 0.01 eV higher (its largest move is Ir's 0.13 Å).", "The remaining notes are on the crystal's structure and ground state.", "The crystal lies 39 meV per atom above another structure of this formula, a measured one (COD 9010357) in space group Cmcm.", "The moments vanish in a run with spin–orbit coupling, so the magnetic order that is given may exist only without it."]}, "run_times": {"this_property": ["The learned potential PET-OMat, relaxations of a supercell with a vacancy (79 atoms, 2 defect positions): 48 s on 16 vCPUs (AMD EPYC).", "r²SCAN relaxation in a fixed cell (79 atoms, 16 k-points, spin-polarised, 5 steps): 6 s on one H100 GPU.", "r²SCAN relaxation in a fixed cell, 2 runs (16 k-points, spin-polarised): 97 s (80 atoms, 4 steps) and 3.1 min (79 atoms, 8 steps) on 16 vCPUs (Intel Xeon).", "r²SCAN single point, 2 runs (spin-polarised): 25 s (20 atoms, 768 k-points) and 49 s (79 atoms, 16 k-points) on 16 vCPUs (AMD EPYC).", "r²SCAN single point (20 atoms, 64 k-points, spin-polarised): 23 s on 4 vCPUs (Intel Xeon 6975P-C).", "r²SCAN single point (79 atoms, 16 k-points, spin-polarised): 5 s on one H100 GPU.", "r²SCAN single point, 2 runs (79 atoms, 192 k-points, spin-polarised): 5.0 to 7.5 min each on 32 vCPUs (AMD EPYC).", "Together these used 8.5 vCPU-hours and 11 s of an H100.", "Its runs, timed or not, include those on the perfect crystal, but not any shared ones behind its element's energy."]}}